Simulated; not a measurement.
{"series": "The ions of MoClBrₙ, in the gas", "what_changes": "the number of Br ligands, n", "about": "These values are gathered from the members' own records, and the series may have further members that aren't given here. A pair of members is compared in the methods that have both. The methods disagree on it if two put it in opposite orders, each by more than any stated margin, and it's otherwise too close to tell if one is within that margin. Signs are counted likewise. A percentage is null where the mean size is within the margin. Agreement between methods doesn't show that they're right.", "quantities": [{"quantity": "the vertical ionisation energy, in eV", "methods_and_checks": ["Single points in PySCF, in a triple-zeta basis with diffuse functions (quadruple zeta for CCSD(T)), on ωB97X-D3(BJ) structures, with a shared spin–orbit shift and, unless the value is vertical, zero-point energy. A member may never have been made. The check that follows covers only the members that are marked as within it. On 24 measured vertical ionisation energies of transition metals' compounds (d⁰ and d¹⁰ halides and oxides, metallocenes and two carbonyls), ωB97M-V is off by a mean of 0.22 eV (2.3%), which passes the limit of 5% that was set beforehand, as do its trends."], "members": [{"member": "MoCl", "ωB97M-V": 8.03, "PBE0-D3(BJ)": 8.19, "r²SCAN-D4": 8.35, "B2GP-PLYP-D3(BJ)": 8.07, "CCSD(T)": 8.17}, {"member": "MoClBr", "ωB97M-V": 8.8, "PBE0-D3(BJ)": 8.69, "r²SCAN-D4": 8.53, "B2GP-PLYP-D3(BJ)": 8.59, "CCSD(T)": 8.65}, {"member": "MoClBr2", "ωB97M-V": 9.1, "PBE0-D3(BJ)": 8.92, "r²SCAN-D4": 8.64, "B2GP-PLYP-D3(BJ)": 8.73, "CCSD(T)": 8.85}, {"member": "MoClBr3", "ωB97M-V": 8.83, "PBE0-D3(BJ)": 8.59, "r²SCAN-D4": 8.33, "B2GP-PLYP-D3(BJ)": 8.23, "CCSD(T)": 8.49}, {"member": "MoClBr4", "note": "ωB97M-V is 0.43 eV from CCSD(T) for this value, so the main value is unsure.", "ωB97M-V": 9.27, "PBE0-D3(BJ)": 8.9, "r²SCAN-D4": 8.56, "B2GP-PLYP-D3(BJ)": 8.47, "CCSD(T)": 8.84}], "agreement": {"margin": 0.05, "all methods": {"on_each_member's_sign": {"agree": 5, "disagree": 0}, "on_each_pair's_order": {"agree": 6, "disagree": 2, "too_close_to_tell": 2}}, "PBE0-D3(BJ) against ωB97M-V": {"on_each_member's_sign": {"agree": 5, "disagree": 0}, "on_each_pair's_order": {"agree": 8, "disagree": 0, "too_close_to_tell": 2}, "mean_difference": -0.148, "mean_absolute_difference_as_percent_of_the_mean_size": 2.4, "mean_absolute_difference_in_changes_between_members_as_percent_of_their_mean_size": 42.8}, "r²SCAN-D4 against ωB97M-V": {"on_each_member's_sign": {"agree": 5, "disagree": 0}, "on_each_pair's_order": {"agree": 6, "disagree": 1, "too_close_to_tell": 3}, "mean_difference": -0.324, "mean_absolute_difference_as_percent_of_the_mean_size": 5.1, "mean_absolute_difference_in_changes_between_members_as_percent_of_their_mean_size": 82.4}, "B2GP-PLYP-D3(BJ) against ωB97M-V": {"on_each_member's_sign": {"agree": 5, "disagree": 0}, "on_each_pair's_order": {"agree": 7, "disagree": 2, "too_close_to_tell": 1}, "mean_difference": -0.388, "mean_absolute_difference_as_percent_of_the_mean_size": 4.6, "mean_absolute_difference_in_changes_between_members_as_percent_of_their_mean_size": 74.5}, "CCSD(T) against ωB97M-V": {"on_each_member's_sign": {"agree": 5, "disagree": 0}, "on_each_pair's_order": {"agree": 8, "disagree": 0, "too_close_to_tell": 2}, "mean_difference": -0.206, "mean_absolute_difference_as_percent_of_the_mean_size": 3.0, "mean_absolute_difference_in_changes_between_members_as_percent_of_their_mean_size": 47.8}}}, {"quantity": "the adiabatic ionisation energy, in eV", "methods_and_checks": ["Single points in PySCF, in a triple-zeta basis with diffuse functions (quadruple zeta for CCSD(T)), on ωB97X-D3(BJ) structures, with a shared spin–orbit shift and, unless the value is vertical, zero-point energy. A member may never have been made. Each ion has the lowest form that any start reached. Other isomers weren't searched for, and may lie lower. The check that follows covers only the members that are marked as within it. On 23 measured adiabatic ionisation energies of transition metals' compounds (small oxides, carbonyls, Cp compounds and three monofluorides), ωB97M-V is off by a mean of 0.22 eV (2.9%), which passes the limit of 5% that was set beforehand, as do its trends."], "members": [{"member": "MoCl", "ωB97M-V": 7.99, "PBE0-D3(BJ)": 8.14, "r²SCAN-D4": 8.31, "B2GP-PLYP-D3(BJ)": 8.03, "CCSD(T)": 8.14}, {"member": "MoClBr", "ωB97M-V": 8.61, "PBE0-D3(BJ)": 8.53, "r²SCAN-D4": 8.41, "B2GP-PLYP-D3(BJ)": 8.43, "CCSD(T)": 8.52}, {"member": "MoClBr2", "ωB97M-V": 8.92, "PBE0-D3(BJ)": 8.74, "r²SCAN-D4": 8.54, "B2GP-PLYP-D3(BJ)": 8.58, "CCSD(T)": 8.74}, {"member": "MoClBr3", "ωB97M-V": 8.7, "PBE0-D3(BJ)": 8.49, "r²SCAN-D4": 8.31, "B2GP-PLYP-D3(BJ)": 8.21, "CCSD(T)": 8.47}, {"member": "MoClBr4", "note": "ωB97M-V is 0.35 eV from CCSD(T) for this value, so the main value is unsure. The triplet of MoClBr4⁺ lies too close to its singlet to be sure of its spin.", "ωB97M-V": 9.16, "PBE0-D3(BJ)": 8.81, "r²SCAN-D4": 8.53, "B2GP-PLYP-D3(BJ)": 8.44, "CCSD(T)": 8.81}], "agreement": {"margin": 0.05, "all methods": {"on_each_member's_sign": {"agree": 5, "disagree": 0}, "on_each_pair's_order": {"agree": 6, "disagree": 2, "too_close_to_tell": 2}}, "PBE0-D3(BJ) against ωB97M-V": {"on_each_member's_sign": {"agree": 5, "disagree": 0}, "on_each_pair's_order": {"agree": 9, "disagree": 0, "too_close_to_tell": 1}, "mean_difference": -0.134, "mean_absolute_difference_as_percent_of_the_mean_size": 2.2, "mean_absolute_difference_in_changes_between_members_as_percent_of_their_mean_size": 42.6}, "r²SCAN-D4 against ωB97M-V": {"on_each_member's_sign": {"agree": 5, "disagree": 0}, "on_each_pair's_order": {"agree": 7, "disagree": 1, "too_close_to_tell": 2}, "mean_difference": -0.256, "mean_absolute_difference_as_percent_of_the_mean_size": 4.4, "mean_absolute_difference_in_changes_between_members_as_percent_of_their_mean_size": 78.9}, "B2GP-PLYP-D3(BJ) against ωB97M-V": {"on_each_member's_sign": {"agree": 5, "disagree": 0}, "on_each_pair's_order": {"agree": 7, "disagree": 2, "too_close_to_tell": 1}, "mean_difference": -0.338, "mean_absolute_difference_as_percent_of_the_mean_size": 4.1, "mean_absolute_difference_in_changes_between_members_as_percent_of_their_mean_size": 69.1}, "CCSD(T) against ωB97M-V": {"on_each_member's_sign": {"agree": 5, "disagree": 0}, "on_each_pair's_order": {"agree": 9, "disagree": 0, "too_close_to_tell": 1}, "mean_difference": -0.14, "mean_absolute_difference_as_percent_of_the_mean_size": 2.3, "mean_absolute_difference_in_changes_between_members_as_percent_of_their_mean_size": 43.0}}}, {"quantity": "the adiabatic electron affinity, in eV", "methods_and_checks": ["Single points in PySCF, in a triple-zeta basis with diffuse functions (quadruple zeta for CCSD(T)), on ωB97X-D3(BJ) structures, with a shared spin–orbit shift and, unless the value is vertical, zero-point energy. A member may never have been made. Each ion has the lowest form that any start reached. Other isomers weren't searched for, and may lie lower. The check that follows covers only the members that are marked as within it. On 36 measured adiabatic electron affinities of transition metals' compounds (mostly oxides and carbonyls, with only two halides), ωB97M-V is off by a mean of 0.20 eV (9.8%), which passes the limit of 12% that was set beforehand, as do its trends."], "members": [{"member": "MoCl", "note": "The quintet of MoCl⁻ lies too close to its septet to be sure of its spin.", "ωB97M-V": 1.12, "PBE0-D3(BJ)": 1.14, "r²SCAN-D4": 1.17, "B2GP-PLYP-D3(BJ)": 1.08, "CCSD(T)": 1.23}, {"member": "MoClBr", "ωB97M-V": 2.47, "PBE0-D3(BJ)": 2.49, "r²SCAN-D4": 2.44, "B2GP-PLYP-D3(BJ)": 2.46, "CCSD(T)": 2.57}, {"member": "MoClBr2", "ωB97M-V": 2.7, "PBE0-D3(BJ)": 2.55, "r²SCAN-D4": 2.45, "B2GP-PLYP-D3(BJ)": 2.52, "CCSD(T)": 2.65}, {"member": "MoClBr3", "ωB97M-V": 3.03, "PBE0-D3(BJ)": 2.78, "r²SCAN-D4": 2.61, "B2GP-PLYP-D3(BJ)": 2.67, "CCSD(T)": 2.9}, {"member": "MoClBr4", "ωB97M-V": 4.44, "PBE0-D3(BJ)": 4.13, "r²SCAN-D4": 3.96, "B2GP-PLYP-D3(BJ)": 3.91, "CCSD(T)": 4.21}], "agreement": {"margin": 0.05, "all methods": {"on_each_member's_sign": {"agree": 5, "disagree": 0}, "on_each_pair's_order": {"agree": 9, "disagree": 0, "too_close_to_tell": 1}}, "PBE0-D3(BJ) against ωB97M-V": {"on_each_member's_sign": {"agree": 5, "disagree": 0}, "on_each_pair's_order": {"agree": 10, "disagree": 0}, "mean_difference": -0.134, "mean_absolute_difference_as_percent_of_the_mean_size": 5.5, "mean_absolute_difference_in_changes_between_members_as_percent_of_their_mean_size": 12.9}, "r²SCAN-D4 against ωB97M-V": {"on_each_member's_sign": {"agree": 5, "disagree": 0}, "on_each_pair's_order": {"agree": 9, "disagree": 0, "too_close_to_tell": 1}, "mean_difference": -0.226, "mean_absolute_difference_as_percent_of_the_mean_size": 8.9, "mean_absolute_difference_in_changes_between_members_as_percent_of_their_mean_size": 20.1}, "B2GP-PLYP-D3(BJ) against ωB97M-V": {"on_each_member's_sign": {"agree": 5, "disagree": 0}, "on_each_pair's_order": {"agree": 10, "disagree": 0}, "mean_difference": -0.224, "mean_absolute_difference_as_percent_of_the_mean_size": 8.1, "mean_absolute_difference_in_changes_between_members_as_percent_of_their_mean_size": 18.9}, "CCSD(T) against ωB97M-V": {"on_each_member's_sign": {"agree": 5, "disagree": 0}, "on_each_pair's_order": {"agree": 10, "disagree": 0}, "mean_difference": -0.04, "mean_absolute_difference_as_percent_of_the_mean_size": 4.5, "mean_absolute_difference_in_changes_between_members_as_percent_of_their_mean_size": 12.6}}}, {"quantity": "the peak of the total cross section for ionisation by electrons, in Å²", "methods_and_checks": ["The binary-encounter-Bethe (BEB) model, on PySCF's Hartree–Fock orbitals with its threshold moved to DFT's ionisation energy, or on G₀W₀'s levels from ωB97X-D3(BJ). Both have core potentials beyond Ne. On 1 measured peak cross section of a transition metal's compound, BEB on Hartree–Fock's levels is off by 0.30 Å² (2.0%), but that is too few to judge."], "members": [{"member": "MoCl", "BEB on Hartree–Fock's levels": 9.2, "BEB on G₀W₀'s levels": 10.6}, {"member": "MoClBr", "BEB on Hartree–Fock's levels": 11.9, "BEB on G₀W₀'s levels": 13.7}, {"member": "MoClBr2", "BEB on Hartree–Fock's levels": 14.6, "BEB on G₀W₀'s levels": 17.0}, {"member": "MoClBr3", "BEB on Hartree–Fock's levels": 18.2, "BEB on G₀W₀'s levels": 21.0}, {"member": "MoClBr4", "BEB on Hartree–Fock's levels": 22.0, "BEB on G₀W₀'s levels": 25.9}], "agreement": {"BEB on G₀W₀'s levels against BEB on Hartree–Fock's levels": {"on_each_member's_sign": {"agree": 5, "disagree": 0}, "on_each_pair's_order": {"agree": 10, "disagree": 0}, "mean_difference": 2.46, "mean_absolute_difference_as_percent_of_the_mean_size": 16.2, "mean_absolute_difference_in_changes_between_members_as_percent_of_their_mean_size": 18.8}}}, {"quantity": "the mean static electronic polarisability, in Å³", "methods_and_checks": ["ωB97M-V without its VV10 term, in PySCF, with all electrons in x2c-TZVPPall and diffuse functions. The polarisability is the electronic part alone, from the dipole in small static fields. The check that follows covers only the members that are marked as within it. On 16 measured polarisabilities (of hydrides, halides, three metallocenes and OsO4), ωB97M-V is off by a mean of 0.31 Å³ (3.6%), which passes the limit of 6% that was set beforehand, as do its trends."], "members": [{"member": "MoCl", "ωB97M-V": 10.2}, {"member": "MoClBr", "ωB97M-V": 11.9}, {"member": "MoClBr2", "ωB97M-V": 14.9}, {"member": "MoClBr3", "ωB97M-V": 19.0}, {"member": "MoClBr4", "ωB97M-V": 22.8}]}]}